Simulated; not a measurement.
{"series": "Al0.67Sc0.33N with 1 X on cation sites and 1 Ti on cation sites, in a cell of 48 formula units, stress-free", "what_changes": "the element X", "about": "These values are gathered from the members' own records, and the series may have further members that aren't given here. A pair of members is compared in the methods that have both. The methods disagree on it if two put it in opposite orders, each by more than any stated margin, and it's otherwise too close to tell if one is within that margin. Signs are counted likewise. A percentage is null where the mean size is within the margin. Agreement between methods doesn't show that they're right.", "quantities": [{"quantity": "the rock salt phase's energy over the wurtzite phase's, in meV per formula unit", "methods_and_checks": ["DFT, from structures that the learned potential PET-MAD proposed. Each semilocal functional has its own relaxations, and any other method is a single point on those of r²SCAN+rVV10. Rock salt's cations are always quasi-random. The nearest checks against measurements follow, for r²SCAN+rVV10. The dopant's share past which rock salt is lower than wurtzite, against where it first appears in films: 33% off on 4 values (mark 25%). This missed our marks. It's 49% against 35 to 40% in AlScN, 37% against 58% in ZnMgO, and 19% against 30% in AlCrN."], "members": [{"member": "Mg", "r²SCAN+rVV10": 84.3, "r²SCAN": 129.9, "PBEsol": 12.8, "LDA": -11.3, "HSE06": 93.3}, {"member": "Ca", "r²SCAN+rVV10": 102.8, "r²SCAN": 148.4, "PBEsol": 30.7, "LDA": 7.2, "HSE06": 112.9}, {"member": "Zn", "r²SCAN+rVV10": 99.9, "r²SCAN": 145.8, "PBEsol": 28.3, "LDA": 5.1, "HSE06": 109.0}], "agreement": {"margin": 2.0, "all methods": {"on_each_member's_sign": {"agree": 2, "disagree": 1}, "on_each_pair's_order": {"agree": 3, "disagree": 0}}, "r²SCAN against r²SCAN+rVV10": {"on_each_member's_sign": {"agree": 3, "disagree": 0}, "on_each_pair's_order": {"agree": 3, "disagree": 0}, "mean_difference": 45.7, "mean_absolute_difference_as_percent_of_the_mean_size": 47.8, "mean_absolute_difference_in_changes_between_members_as_percent_of_their_mean_size": 1.6}, "PBEsol against r²SCAN+rVV10": {"on_each_member's_sign": {"agree": 3, "disagree": 0}, "on_each_pair's_order": {"agree": 3, "disagree": 0}, "mean_difference": -71.7, "mean_absolute_difference_as_percent_of_the_mean_size": 75.0, "mean_absolute_difference_in_changes_between_members_as_percent_of_their_mean_size": 3.2}, "LDA against r²SCAN+rVV10": {"on_each_member's_sign": {"agree": 2, "disagree": 1}, "on_each_pair's_order": {"agree": 3, "disagree": 0}, "mean_difference": -95.3, "mean_absolute_difference_as_percent_of_the_mean_size": 99.7, "mean_absolute_difference_in_changes_between_members_as_percent_of_their_mean_size": 4.3}, "HSE06 against r²SCAN+rVV10": {"on_each_member's_sign": {"agree": 3, "disagree": 0}, "on_each_pair's_order": {"agree": 3, "disagree": 0}, "mean_difference": 9.4, "mean_absolute_difference_as_percent_of_the_mean_size": 9.8, "mean_absolute_difference_in_changes_between_members_as_percent_of_their_mean_size": 5.9}}}, {"quantity": "the wurtzite phase's gap, in eV", "methods_and_checks": ["DFT, from structures that the learned potential PET-MAD proposed. Each semilocal functional has its own relaxations, and any other method is a single point on those of r²SCAN+rVV10. The gap counts a defect's level. The nearest checks against measurements follow. The HSE06 gap, against AlScN, AlBN, AlYN and ZnMgO films: 12% off on 13 values (mark 10%); the changes are 39% off; 7 of 8 go the right way. This missed our marks."], "members": [{"member": "Mg", "r²SCAN+rVV10": 3.28, "r²SCAN": 3.29, "PBEsol": 2.9, "LDA": 2.87, "HSE06": 4.25}, {"member": "Ca", "r²SCAN+rVV10": 3.3, "r²SCAN": 3.31, "PBEsol": 2.94, "LDA": 2.91, "HSE06": 4.28}, {"member": "Zn", "r²SCAN+rVV10": 3.05, "r²SCAN": 3.06, "PBEsol": 2.72, "LDA": 2.69, "HSE06": 4.04}], "agreement": {"margin": 0.03, "all methods": {"on_each_member's_sign": {"agree": 3, "disagree": 0}, "on_each_pair's_order": {"agree": 2, "disagree": 0, "too_close_to_tell": 1}}, "r²SCAN against r²SCAN+rVV10": {"on_each_member's_sign": {"agree": 3, "disagree": 0}, "on_each_pair's_order": {"agree": 2, "disagree": 0, "too_close_to_tell": 1}, "mean_difference": 0.01, "mean_absolute_difference_as_percent_of_the_mean_size": 0.3, "mean_absolute_difference_in_changes_between_members_as_percent_of_their_mean_size": 0.0}, "PBEsol against r²SCAN+rVV10": {"on_each_member's_sign": {"agree": 3, "disagree": 0}, "on_each_pair's_order": {"agree": 2, "disagree": 0, "too_close_to_tell": 1}, "mean_difference": -0.357, "mean_absolute_difference_as_percent_of_the_mean_size": 11.1, "mean_absolute_difference_in_changes_between_members_as_percent_of_their_mean_size": 20.0}, "LDA against r²SCAN+rVV10": {"on_each_member's_sign": {"agree": 3, "disagree": 0}, "on_each_pair's_order": {"agree": 2, "disagree": 0, "too_close_to_tell": 1}, "mean_difference": -0.387, "mean_absolute_difference_as_percent_of_the_mean_size": 12.0, "mean_absolute_difference_in_changes_between_members_as_percent_of_their_mean_size": 20.0}, "HSE06 against r²SCAN+rVV10": {"on_each_member's_sign": {"agree": 3, "disagree": 0}, "on_each_pair's_order": {"agree": 2, "disagree": 0, "too_close_to_tell": 1}, "mean_difference": 0.98, "mean_absolute_difference_as_percent_of_the_mean_size": 30.5, "mean_absolute_difference_in_changes_between_members_as_percent_of_their_mean_size": 8.0}}}, {"quantity": "the barrier to uniform reversal by the layered hexagonal structure, in meV per formula unit", "methods_and_checks": ["DFT, from structures that the learned potential PET-MAD proposed. Each semilocal functional has its own relaxations, and any other method is a single point on those of r²SCAN+rVV10. A barrier is its top over the starting state, so it leaves out the larger climb from any lower structure on the way. Barriers have no measured values. The nearest checks against measurements follow, for r²SCAN+rVV10. The steepest slope of a uniform reversal's energy against its polarisation, in stress-free cells, against alloy films' coercive fields: 4.0 times as large on 9 values (mark 50%). This missed our marks. In clamped AlScN it's 6 times. Films switch by nuclei and moving walls. That slope's relative changes, against those of coercive fields: the changes are 39% off; 12 of 14 go the right way. This met our marks."], "members": [{"member": "Mg", "r²SCAN+rVV10": 67.9, "r²SCAN": 76.9, "PBEsol": 41.9, "LDA": 35.0, "HSE06": 66.7}, {"member": "Ca", "r²SCAN+rVV10": 76.1, "r²SCAN": 85.1, "PBEsol": 50.0, "LDA": 43.4, "HSE06": 75.4}, {"member": "Zn", "r²SCAN+rVV10": 71.3, "r²SCAN": 80.4, "PBEsol": 44.5, "LDA": 37.6, "HSE06": 70.1}], "agreement": {"margin": 2.0, "all methods": {"on_each_member's_sign": {"agree": 3, "disagree": 0}, "on_each_pair's_order": {"agree": 3, "disagree": 0}}, "r²SCAN against r²SCAN+rVV10": {"on_each_member's_sign": {"agree": 3, "disagree": 0}, "on_each_pair's_order": {"agree": 3, "disagree": 0}, "mean_difference": 9.03, "mean_absolute_difference_as_percent_of_the_mean_size": 12.6, "mean_absolute_difference_in_changes_between_members_as_percent_of_their_mean_size": 1.2}, "PBEsol against r²SCAN+rVV10": {"on_each_member's_sign": {"agree": 3, "disagree": 0}, "on_each_pair's_order": {"agree": 3, "disagree": 0}, "mean_difference": -26.3, "mean_absolute_difference_as_percent_of_the_mean_size": 36.6, "mean_absolute_difference_in_changes_between_members_as_percent_of_their_mean_size": 9.8}, "LDA against r²SCAN+rVV10": {"on_each_member's_sign": {"agree": 3, "disagree": 0}, "on_each_pair's_order": {"agree": 3, "disagree": 0}, "mean_difference": -33.1, "mean_absolute_difference_as_percent_of_the_mean_size": 46.1, "mean_absolute_difference_in_changes_between_members_as_percent_of_their_mean_size": 12.2}, "HSE06 against r²SCAN+rVV10": {"on_each_member's_sign": {"agree": 3, "disagree": 0}, "on_each_pair's_order": {"agree": 3, "disagree": 0}, "mean_difference": -1.03, "mean_absolute_difference_as_percent_of_the_mean_size": 1.4, "mean_absolute_difference_in_changes_between_members_as_percent_of_their_mean_size": 6.1}}}, {"quantity": "the barrier on the lowest free path found, in meV per formula unit", "methods_and_checks": ["DFT, from structures that the learned potential PET-MAD proposed. Each semilocal functional has its own relaxations, and any other method is a single point on those of r²SCAN+rVV10. A barrier is its top over the starting state, so it leaves out the larger climb from any lower structure on the way. On a free path the rows of atoms needn't reverse in step, so its barrier depends on the cell's size. The main method is r²SCAN+rVV10. The other methods have only the saddle that is highest in the main one. Barriers have no measured values. The nearest checks against measurements follow, for r²SCAN+rVV10. The steepest slope of a uniform reversal's energy against its polarisation, in stress-free cells, against alloy films' coercive fields: 4.0 times as large on 9 values (mark 50%). This missed our marks. In clamped AlScN it's 6 times. Films switch by nuclei and moving walls. That slope's relative changes, against those of coercive fields: the changes are 39% off; 12 of 14 go the right way. This met our marks."], "members": [{"member": "Mg", "r²SCAN+rVV10": 58.4, "r²SCAN": 68.7, "PBEsol": 33.3, "LDA": 26.6, "HSE06": 57.4}, {"member": "Ca", "note": "Its own record lists a doubt. In PBEsol and LDA no saddle was found near the free path's top, so it has no value there.", "r²SCAN+rVV10": 65.8, "r²SCAN": 76.2, "HSE06": 64.9}, {"member": "Zn", "note": "Its own record lists a doubt. In PBEsol and LDA no saddle was found near the free path's top, so it has no value there.", "r²SCAN+rVV10": 63.4, "r²SCAN": 74.0, "HSE06": 62.2}], "agreement": {"margin": 2.0, "all methods": {"on_each_member's_sign": {"agree": 3, "disagree": 0}, "on_each_pair's_order": {"agree": 3, "disagree": 0}}, "r²SCAN against r²SCAN+rVV10": {"on_each_member's_sign": {"agree": 3, "disagree": 0}, "on_each_pair's_order": {"agree": 3, "disagree": 0}, "mean_difference": 10.4, "mean_absolute_difference_as_percent_of_the_mean_size": 16.7, "mean_absolute_difference_in_changes_between_members_as_percent_of_their_mean_size": 4.1}, "HSE06 against r²SCAN+rVV10": {"on_each_member's_sign": {"agree": 3, "disagree": 0}, "on_each_pair's_order": {"agree": 3, "disagree": 0}, "mean_difference": -1.03, "mean_absolute_difference_as_percent_of_the_mean_size": 1.7, "mean_absolute_difference_in_changes_between_members_as_percent_of_their_mean_size": 4.1}}}, {"quantity": "the polarisation that reverses by the layered hexagonal structure, in μC/cm²", "methods_and_checks": ["DFT, from structures that the learned potential PET-MAD proposed. Each semilocal functional has its own relaxations, and any other method is a single point on those of r²SCAN+rVV10. The nearest checks against measurements follow, for r²SCAN+rVV10. The polarisation, against the remanent one of AlScN, AlBN, AlYN, AlGdN, GaScN and ZnMgO films: 7% off on 15 values (mark 10%); the changes are 37% off; 6 of 6 go the right way. This met our marks."], "members": [{"member": "Mg", "r²SCAN+rVV10": 108.2, "r²SCAN": 109.4, "PBEsol": 105.8, "LDA": 105.3}, {"member": "Ca", "r²SCAN+rVV10": 107.8, "r²SCAN": 108.8, "PBEsol": 105.6, "LDA": 105.3}, {"member": "Zn", "r²SCAN+rVV10": 108.8, "r²SCAN": 109.9, "PBEsol": 106.5, "LDA": 106.1}], "agreement": {"margin": 0.3, "all methods": {"on_each_member's_sign": {"agree": 3, "disagree": 0}, "on_each_pair's_order": {"agree": 2, "disagree": 0, "too_close_to_tell": 1}}, "r²SCAN against r²SCAN+rVV10": {"on_each_member's_sign": {"agree": 3, "disagree": 0}, "on_each_pair's_order": {"agree": 3, "disagree": 0}, "mean_difference": 1.1, "mean_absolute_difference_as_percent_of_the_mean_size": 1.0, "mean_absolute_difference_in_changes_between_members_as_percent_of_their_mean_size": 20.0}, "PBEsol against r²SCAN+rVV10": {"on_each_member's_sign": {"agree": 3, "disagree": 0}, "on_each_pair's_order": {"agree": 2, "disagree": 0, "too_close_to_tell": 1}, "mean_difference": -2.3, "mean_absolute_difference_as_percent_of_the_mean_size": 2.1, "mean_absolute_difference_in_changes_between_members_as_percent_of_their_mean_size": 20.0}, "LDA against r²SCAN+rVV10": {"on_each_member's_sign": {"agree": 3, "disagree": 0}, "on_each_pair's_order": {"agree": 2, "disagree": 0, "too_close_to_tell": 1}, "mean_difference": -2.7, "mean_absolute_difference_as_percent_of_the_mean_size": 2.5, "mean_absolute_difference_in_changes_between_members_as_percent_of_their_mean_size": 40.0}}}]}